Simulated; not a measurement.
{"formula": "Na2MnGe2Se6", "space_group": "I4/mcm", "property": "relaxed structure and ground state", "method": {"name": "PBE+D3", "program": "dft", "in_general": "The crystal is relaxed with density functional theory in a plane-wave PAW code, using PBE+D3, with spin. That is PBE, a GGA functional, with the D3(BJ) correction for dispersion forces. DFT starts from a learned potential's guess (PET-MAD or PET-OMat) where that lies near the starting structure, and from the starting structure too where the guess goes far. A few collinear magnetic orders are tried wherever a moment survives, and the relaxation keeps the starting symmetry unless such an order lowers it. All this is at 0 K, for perfectly ordered crystals, without zero-point energy, spin–orbit coupling or a Hubbard U."}, "caution": "Some of these results are doubtful; see the notes after them.", "values": {"volume_Å3_per_atom": 24.88, "density_g_per_cm3": 4.37, "formation_energy_eV_per_atom": -0.578, "band_gap_eV": 0.96, "least_direct_gap_eV": 0.99, "magnetic_order": "antiferromagnetic", "net_spin_moment_μB_per_formula_unit": 0.0, "largest_atomic_spin_moment_μB": 4.06}, "structure": {"cell": {"a": 7.639, "c": 18.755}, "sites": [["Na", "8f", 0, 0, 0.1087], ["Mn", "4b", 0, 0.5, 0.25], ["Ge", "8g", 0, 0.5, 0.0858], ["Se", "8h", 0.1691, 0.6691, 0], ["Se", "16l", 0.1756, 0.6756, 0.3387]], "relaxed_in": "PBE+D3", "starting_structure": "a measured one from the Crystallography Open Database", "before_relaxation": {"space_group": "I4/mcm", "cell": {"a": 7.772, "c": 19.077}, "sites": [["Na", "8f", 0, 0, 0.113], ["Mn", "4b", 0, 0.5, 0.25], ["Ge", "8g", 0, 0.5, 0.0842], ["Se", "8h", 0.1624, 0.6624, 0], ["Se", "16l", 0.1705, 0.6705, 0.3423]]}}, "measured": ["Measured at 153 K: a = 7.772 Å and c = 19.077 Å (Zhou et al., Journal of Materials Chemistry C, 2016; COD 7235124). The relaxed volume is 5.0% smaller. In the measured cell, the relaxed fractional coordinates put every atom within 0.09 Å of its measured place."], "notes_on_the_results": {"notes": ["Relaxed Na₂MnGe₂Se₆: space group I4/mcm, 22 atoms in the primitive cell, 24.88 Å³ per atom, 4.37 g/cm³", "Neighbours: Na has 8 Se (4 at 2.99 and 4 at 3.50 Å). Mn has 4 Se at 2.52 Å [MnSe₄ tetrahedron, angles 97 to 116°]. Ge has 4 Se (2 at 2.37 and 2 at 2.43 Å) [GeSe₄ tetrahedron, angles 97 to 113°]. Se1 has 2 Ge at 2.43 Å (83° apart) and 4 Na at 3.50 Å. Se2 has 1 Ge at 2.37 Å, 1 Mn at 2.52 Å (Ge–Se–Mn 78°) and 2 Na at 2.99 Å. The shortest Mn–Ge distance is 3.08 Å, Ge–Ge 3.22 Å and Na–Ge 3.84 Å.", "DFT ends in this structure both from the starting structure and from a learned potential's guess.", "Formation energy: −0.578 eV per atom, from bcc Na (space group Im-3m), antiferromagnetic γ-Mn (space group I4/mmm, not its usual form), Ge (space group Fd-3m) and trigonal Se (space group P3_121).", "D3's coefficients for Mn aren't steady in this crystal. As its lengths go from 85% to 102%, their change moves D3's energy by 28 meV per atom, by the program s-dftd3. In our tests of HSE06+D3, crystals in which it moved by over 8 meV per atom typically came out 2% larger in volume than in r²SCAN+rVV10, and others 3% smaller. So this cell and its energy may be false.", "Magnetism: antiferromagnetic, with no net moment. Spins are opposed in all of the Mn–Mn pairs at 5.40 Å and in none at 7.64 Å. The spins form alternating (100) layers, 3.8 Å apart. The moments within atomic spheres, whose radii are about 0.4 of each atom's shortest bond and so grow with it, are Mn ±4.06 μB.", "This is the lowest state found from seven collinear starts. On the structure relaxed from parallel spins, rougher runs with fewer k-points give the states these energies in meV per Mn, by the share of Mn–Mn pairs that are opposed: this order (all at 5.40 Å and none at 9.38 Å), −23; half at 5.40 Å and half at 9.38 Å, −14.8; none at 5.40 Å and all at 9.38 Å, −14.0; half at 5.40 Å and all at 9.38 Å, −13.4; parallel, 0. With the full k-points, and relaxed only where that promised a gain, this state lies 22 meV per Mn below parallel spins. Relaxing this order promised next to no gain, so its structure is the one to which the parallel start relaxed. The list leaves out further states, from −13.0 up.", "Band gap (PBE+D3): 0.96 eV, indirect. The least direct gap is 0.99 eV. That is in the zone of the magnetic cell, which is twice as large as the crystal's primitive cell and folds its bands."], "on_the_method": {"caveats": ["D3's coefficients for Mn aren't steady in this crystal. As its lengths go from 85% to 102%, their change moves D3's energy by 28 meV per atom, by the program s-dftd3. In our tests of HSE06+D3, crystals in which it moved by over 8 meV per atom typically came out 2% larger in volume than in r²SCAN+rVV10, and others 3% smaller. So this cell and its energy may be false.", "D3's coefficients change steeply with this crystal's size, which may have given it a false cell, energy, modulus or magnetic order."]}}, "run_times": {"this_calculation": ["PBE+D3 single point, 11 runs (spin-polarised): from 27 s (22 atoms, 16 k-points) to 74 s (22 atoms, 72 k-points) on 4 vCPUs (Intel Xeon), summing to 9.6 min.", "PBE+D3 single point, 4 runs (44 atoms, spin-polarised): from 18 s (16 k-points, light settings) to 36 s (36 k-points) on 16 vCPUs (Intel Xeon), summing to 1.8 min.", "PBE+D3 relaxation, 2 runs (22 atoms, spin-polarised): 21 s (32 k-points, 6 steps) and 26 s (3×3×3 k-mesh, 2 steps) on 16 vCPUs (AMD EPYC).", "PBE+D3 relaxation (22 atoms, 9 k-points, spin-polarised, 5 steps): 28 s on 4 vCPUs (Intel Xeon).", "PBE+D3 single point with band energies, 2 runs (44 atoms, 36 k-points, spin-polarised): 74 s (bands at 31 k-points) and 81 s (bands at 22 k-points) on 16 vCPUs.", "s-dftd3, D3 dispersion energies at several volumes (22 atoms): 1 s on 4 vCPUs (AMD EPYC).", "Together these used 2.0 vCPU-hours."]}}